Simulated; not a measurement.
{"formula": "VCoP2", "space_group": "Pmc2_1", "property": "altermagnetism and spin splitting", "method": {"name": "r²SCAN", "program": "The DFT code and BoltzTraP2 26.3.1", "known_error": "Its classing of a given order agreed with a second analysis for all 137 antiferromagnets in our tests, and r²SCAN overstated the largest splitting by 40% in the one metal that we set against photoemission (Yang et al., arXiv:2405.12575)."}, "notes": ["In the calculated order, spins are opposed in all of the V–V pairs at 2.64 Å and in none at 3.23 Å. The real crystal's pattern can be another.", "The remaining notes are on the crystal's structure and ground state.", "r²SCAN puts the magnetic metals Cr, Fe and Co too low in energy beside many of their compounds, so one that has been made can seem unstable, most of all where that element is among its competing phases."], "caution": "The crystal's structure or ground state is in some doubt; see the notes after the results.", "values": {"is_altermagnet": true, "largest_spin_moment_within_a_sphere_μB": 0.43, "wave_type": "d", "mean_splitting_in_the_top_1_eV_of_filled_states_eV": 0.037, "mean_splitting_in_the_bottom_1_eV_of_empty_states_eV": 0.062, "largest_spin_polarisation_of_a_current_percent": 23, "is_clearly_below_other_sorts_of_order": false, "best_other_order_less_best_altermagnet_meV_per_magnetic_atom": -18}, "structure": {"cell": {"a": 3.231, "b": 5.889, "c": 5.191}, "sites": [["V", "2a", 0, 0.0413, 0], ["Co", "2b", 0.5, 0.4461, 0.0048], ["P", "2a", 0, 0.3394, 0.3096], ["P", "2b", 0.5, 0.1952, 0.6898]], "relaxed_in": "r²SCAN", "starting_structure": "a guess, made by putting other elements into another crystal's structure, and relaxing or resizing it with learned potentials"}, "ground_state": {"method": "r²SCAN", "program": "dft", "energy_above_hull_meV_per_atom": 82, "magnetic_order": "antiferromagnetic", "kind_of_order_is_decided_in_this_method": false}, "notes_on_the_results": {"notes": ["It is an altermagnet, of d-wave type. No translation or inversion takes one spin's atoms to the other's, but a twofold screw rotation does. So the two spins' bands are split, with a sign that changes across two surfaces through Γ. Of the orders that were searched, the best that isn't an altermagnet lies within 4 meV per V of it, which is too close to rank. An order that alternates from cell to cell is no altermagnet. For each of the 7 distinct ways to double the cell, the one that is most like this order was also run, with no atom moved from this order's own relaxed structure. The lowest of those, which alternates across the (110) planes, lies 18 meV per V lower. Of the others, 1 couldn't be compared. The energy that is given for the best other order counts the lowest of the doubled cells too.", "The splittings leave out spin–orbit coupling, and are between each band and the same band of the other spin at its k-point. A mean splitting is over a mesh of 1,009 k-points that is skewed to keep off the planes where symmetry allows no splitting. The largest splitting found in the top 1 eV of the filled states is 0.24 eV, between −0.04 and +0.20 eV from the Fermi level, at a point near k = (0.5, 0.33, 0.36). Bands are paired in order of energy, which understates a splitting where they cross. By BoltzTraP2, at 300 K and with one relaxation time for both spins, a current is polarised by up to 23%, one way along [0 2 3] and the other way along [0 2 −3]. Here k is in the reciprocal axes of the conventional cell.", "The remaining notes are on the crystal's structure and ground state.", "Another structure of this formula, one built by analogy with a form of MnCoP₂, in space group Pmc2_1, which starts out like the crystal and relaxes to a lower minimum, lies 5 meV per atom below the crystal.", "The magnetic order is undecided, since the lowest states are too close to rank with confidence. DFT often gives a metal weak moments that the real one lacks, so this one's may not be real."]}, "run_times": {"this_property": ["r²SCAN single point with band energies (8 atoms, 896 k-points, bands at 504 k-points, spin-polarised): 30 s on 16 vCPUs (AMD EPYC).", "BoltzTraP2, band interpolation and Boltzmann transport for one spin (8 atoms, 4 bands, 1,956 irreducible k-points): 34 s on 16 vCPUs (AMD EPYC).", "r²SCAN single point, 11 runs (spin-polarised): from 12 s (8 atoms, 384 k-points) to 45 s (16 atoms, 192 k-points) on 16 vCPUs (AMD EPYC), summing to 3.9 min.", "Together these used 79 vCPU-minutes."]}}